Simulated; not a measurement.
{"formula": "CsCu2NbTe4", "space_group": "Pna2_1", "property": "refractive index and optical absorption", "method": {"name": "r²SCAN+rVV10 by independent particles, moved to HSE06's gap, without excitons, local fields, phonons or spin–orbit coupling", "program": "dft", "known_error": "In our tests on 54 crystals with direct gaps over 1.2 eV, it missed the refractive index measured below the gap by 3% on average, while Abbe numbers were about a quarter too high, and absorption near the edge was often only half the measured."}, "notes": ["If p, d or f levels of Te form a band edge, spin–orbit coupling mixes them, which can brighten a weak or forbidden transition, though not one that parity forbids, and can shrink the spread between polarisations.", "The onsets share the error of HSE06's gap. In our tests on nine compounds of Cu with an early transition metal, HSE06 was usually too wide, by 0.3 eV on average, and in two such oxides of Ag it was within 0.25.", "The remaining notes are on the crystal's structure and ground state.", "r²SCAN+rVV10 puts Cu's and Ag's filled d levels too high, so such a compound's gap is typically 0.6 to 1.1 eV too narrow, and can close."], "caution": "Some of these results are doubtful; see the notes after them.", "values": {"refractive_index_at_long_wavelengths": 2.83, "electronic_permittivity": 8.03, "refractive_index_at_589_nm": 3.65, "refractive_index_at_589_nm_by_polarisation": {"along a": 3.62, "along b": 3.57, "along c": 3.77}, "birefringence_at_long_wavelengths": 0.114, "birefringence_at_589_nm": 0.196, "abbe_number": null, "onset_of_direct_absorption_at_1_per_μm_eV": 1.9, "onset_above_band_gap_eV": 0.27, "onset_of_direct_absorption_at_10_per_μm_eV": 2.26, "direct_absorption_at_589_nm_per_μm": 3.9, "efficiency_of_an_ideal_solar_cell_0.5_μm_thick_by_direct_absorption_percent": 21.4}, "structure": {"cell": {"a": 8.206, "b": 20.646, "c": 5.987}, "sites": [["Cs", "4a", 0.2026, 0.0617, 0], ["Cu", "4a", 0.0391, 0.7528, 0.2455], ["Cu", "4a", 0.2049, 0.3526, 0.2534], ["Nb", "4a", 0.2039, 0.3532, 0.7534], ["Te", "4a", 0.0344, 0.8562, -0.0015], ["Te", "4a", 0.0553, 0.6505, -0.0026], ["Te", "4a", 0.1915, 0.4561, 0.0084], ["Te", "4a", 0.2107, 0.2487, 0.0112]], "relaxed_in": "r²SCAN+rVV10", "starting_structure": "a calculated one from the Materials Project"}, "ground_state": {"method": "r²SCAN+rVV10", "program": "dft", "energy_above_hull_meV_per_atom": 0, "magnetic_order": "none"}, "notes_on_the_results": {"notes": ["Every transition is moved up by 0.45 eV, which makes the least direct gap 1.73 eV, as in HSE06. The band gap in HSE06 is 1.63 eV, and without phonons nothing is absorbed between the two.", "The transition across r²SCAN+rVV10's least direct gap, at Γ, is forbidden or nearly so: its Kane energy 2|p|²/m is under 0.01 eV. The first transition at that point whose mean Kane energy is 1 eV or more lies 0.72 eV higher.", "Some polarisation reaches 1 per μm at 1.87 eV, and at 1.95 eV all of them do, a spread of 0.09 eV. By axis, it is first reached at 1.89 eV along a, 1.95 eV along b and 1.87 eV along c.", "Up to 9 eV, the mean ε₂, smoothed by 0.1 eV, has peaks of 9.7 at 2.7 eV and 6.9 at 5.5 eV.", "Light of 589 nm lies above the direct gap, so the index there is the real part of a complex one, which we haven't tested and which can change fast with the wavelength. The mean index rises by 0.1903 from 656 to 486 nm, for an Abbe number of 14.0, which doesn't count, since the crystal absorbs at or near those wavelengths.", "Sunlight (AM1.5G) offers 24.6 mA/cm² above the band gap of 1.63 eV, of which a film 500 nm thick on a mirror, with no reflection at its front, absorbs 17.6 by direct transitions. With only the radiative loss of a perfect absorber with that gap, a film's efficiency would be 21.4%.", "Spin–orbit coupling, which is left out, narrows the band gap by 0.08 eV, but hardly changes the least direct one."]}, "run_times": {"this_property": ["HSE06 single point with band energies, 2 runs (32 atoms, 9 k-points): 1.9 min (bands at 1 k-point) and 3.7 min (bands at 7 k-points) on 32 vCPUs.", "r²SCAN+rVV10 single point with independent-particle optics (32 atoms, 18 k-points, 443 bands, k·p interpolation between the k-points): 4.2 min on 16 vCPUs (Intel Xeon).", "r²SCAN+rVV10 single point with independent-particle optics (32 atoms, 18 k-points, 1 k-point for the optics, 71 empty bands): 2.1 min on 16 vCPUs (Intel Xeon).", "Together these used 4.7 vCPU-hours."]}}